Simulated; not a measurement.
{"material": "amorphous SiO₂/largely crystalline HfO₂ with an oxide layer of 50% Nb and 50% Ta", "family": "dipole layers between amorphous silica and largely crystalline hafnia", "design": {"dopant": "Nb", "codopant": "Ta", "share": 50}, "added_cations_1e14_per_cm2": {"Nb": 3.63, "Ta": 3.63}, "method": "Learned potentials made this structure. NEP89 quenched the two films, and PET-MAD relaxed them, and then, with every mass set to 25 u, melted the middle of the stack at 5000 K, held it at 3200 K for 4.5 ps, cooled it to 1400 K in 9 ps and then to 100 K, and relaxed it. r²SCAN at 500 eV (PAW, Γ point, dipole correction) then relaxed it for up to 12 steps, towards 0.12 eV/Å. Atoms tagged 0 stayed where the potentials put them, and those tagged 2 moved as one body. The undoped stacks' and crystalline oxides' values were calculated beforehand in the DFT code, with the same PAW files. A threshold shift is the vacuum step of a blank, which is the same stack with a layer of HfO₂, less this stack's.", "check_against_measurements": "This method missed its check: for six elements, differences between mean shifts were 0.32 V off, where 0.25 was allowed and predicting no change gives 0.44. That supports a large change's direction, and not its size. The other quantities are unchecked. No measured shift was compared for Nb.", "limits": "There is no silicon channel, gate metal or fixed charge, and the layer was put at the interface by hand. The potentials have no explicit long-range electrostatics. PET-MAD's energies favour large dipoles more than r²SCAN's do, so it probably exaggerates differences between layers. The slab's free faces can set its gap. The melt's height is fixed by an assumed volume for each oxide, which the added thickness mostly repeats.", "note": "This is one small glass. Its step scatters from glass to glass by 0.6 to 1.2 V, depending on the layer, so only the mean of many is a prediction. A state's shares are as the DFT code divides it among the atoms, and another division would give other shares.", "zero_of_the_shifts": "The blank only adds HfO₂ to HfO₂, which should shift nothing, yet its vacuum step lies 0.26 ± 0.05 V from that of the stack with no layer, for an unknown cause. So the zero of these shifts is unsure by about that much, and those from the blank were mostly more negative than the measured ones. This layer's mean shift is negative from the blank and positive from the stack with no layer, so the calculation doesn't show which way it moves a threshold.", "threshold_shift_of_all_cells_V": {"mean": -0.201, "standard_error": 0.067, "cells": 128, "mean_from_the_stack_with_no_layer": 0.063}, "r2SCAN": {"vacuum_step_hafnia_less_silica_eV": -1.25, "slab_gap_eV": 3.635, "highest_filled_state_shares": {"Si": 0.0, "O": 0.95, "Hf": 0.05, "Ta": 0.0, "Nb": 0.0}, "lowest_empty_state_shares": {"Si": 0.01, "O": 0.34, "Hf": 0.08, "Ta": 0.04, "Nb": 0.52}, "threshold_shift_V": -0.017, "largest_force_left_eV_per_angstrom": 0.097, "dopants": {"Nb": {"effective_coordination_number": 4.67, "oxygen_bond_angstrom": 1.917, "share_of_its_oxygens_on_Si": 0.17, "share_of_its_oxygens_on_Hf": 0.56}, "Ta": {"effective_coordination_number": 4.9, "oxygen_bond_angstrom": 1.925, "share_of_its_oxygens_on_Si": 0.17, "share_of_its_oxygens_on_Hf": 0.56}}, "Si_O_Si_bridges": 44, "oxygens_on_one_Si": 8, "O_O_bonds": 0}, "structure_from_the_learned_potentials": {"cell_angstrom": [10.5, 10.5, 30.0], "elements": "Si O Si O O O O O O Si O O Si O O O Si O O O Si O O O Si O O O O O Si O Si Si Si Si Si Si O O O O O Si Si O O O Si O O Si O Si Si O O Si O Si O O O O Si O O O O O Si O O O O Hf O O O O Hf O O Hf O Hf Hf O O O O O Hf O Hf O Hf O Hf Hf Hf O Hf O Hf O Hf O Hf O O Hf O O Hf O Hf O O O O O O Hf Hf Hf Hf O O O O Hf O O O O O O O O O Hf O O O O Ta Nb Nb O O O O Nb Nb O O O O O Ta O O O Ta O Ta O O O O O", "tags": "1101011001111011100000001111101011110001110010010010100110011011100100011222211212221212111121121112121222112221121122111211122112222222111122121111111111111111111111111111", "positions_angstrom": [[8.754, 3.867, 13.305], [6.133, 1.627, 11.95], [9.562, 9.841, 6.577], [0.259, 8.293, 11.953], [8.583, 8.67, 5.969], [10.112, 4.004, 12.406], [1.43, 2.032, 12.197], [3.155, 3.699, 8.133], [9.185, 4.072, 5.873], [3.651, 5.115, 11.588], [2.538, 0.342, 10.169], [0.048, 0.248, 10.734], [7.324, 8.558, 9.813], [2.905, 9.26, 7.865], [3.78, 8.486, 10.165], [6.039, 3.443, 10.095], [2.599, 9.343, 9.465], [1.441, 1.63, 7.568], [7.373, 2.01, 6.052], [2.531, 6.176, 7.582], [7.741, 3.559, 6.504], [5.068, 5.57, 7.862], [2.299, 7.861, 5.642], [6.284, 1.317, 8.324], [1.314, 1.298, 10.724], [1.252, 2.665, 9.818], [8.928, 8.573, 10.169], [4.688, 3.983, 12.148], [8.341, 0.208, 12.343], [8.574, 0.166, 7.594], [3.69, 8.646, 14.073], [7.752, 3.458, 8.159], [4.716, 7.967, 11.385], [7.002, 2.516, 9.191], [6.067, 3.254, 11.721], [7.326, 0.739, 11.227], [7.122, 0.737, 7.067], [2.515, 6.272, 5.965], [0.587, 4.054, 7.588], [0.122, 10.052, 13.795], [3.83, 3.47, 17.47], [3.504, 5.356, 9.999], [2.121, 0.061, 5.664], [1.067, 1.28, 5.999], [0.552, 8.516, 13.503], [4.037, 5.784, 5.488], [10.129, 0.573, 5.665], [1.128, 8.67, 9.639], [3.575, 5.255, 8.417], [0.416, 9.106, 7.089], [7.368, 3.938, 12.446], [7.108, 8.424, 6.668], [8.768, 5.038, 14.452], [5.492, 5.781, 6.302], [1.964, 9.177, 6.539], [6.808, 10.047, 10.254], [6.235, 7.712, 10.746], [1.657, 3.068, 8.304], [7.347, 8.009, 8.228], [1.16, 3.568, 12.739], [6.278, 1.667, 15.329], [6.373, 9.893, 6.509], [4.198, 6.566, 12.037], [2.194, 4.669, 12.134], [10.403, 9.106, 10.605], [0.985, 2.749, 5.29], [1.237, 5.369, 5.417], [8.042, 1.821, 10.23], [6.233, 7.219, 6.036], [6.572, 4.59, 5.976], [0.334, 4.105, 5.987], [2.1, 8.202, 13.881], [8.808, 6.387, 18.724], [2.379, 8.119, 22.889], [0.616, 3.186, 24.705], [4.128, 7.005, 23.176], [5.873, 5.599, 22.69], [0.686, 1.535, 20.97], [3.947, 1.388, 21.029], [7.632, 0.379, 24.641], [3.073, 10.069, 17.17], [4.124, 3.19, 24.703], [0.622, 0.377, 24.647], [4.121, 1.754, 23.178], [6.138, 8.582, 16.65], [0.628, 7.002, 23.183], [0.743, 2.577, 19.137], [7.619, 3.188, 24.7], [7.558, 6.802, 21.06], [1.152, 3.118, 17.193], [0.685, 9.437, 20.956], [5.4, 3.712, 20.149], [9.37, 4.338, 24.278], [7.793, 4.36, 20.442], [7.567, 7.815, 18.206], [2.366, 0.342, 22.693], [9.538, 10.387, 20.613], [3.71, 7.953, 17.225], [5.251, 6.654, 16.28], [2.369, 4.337, 24.278], [2.339, 0.008, 20.603], [5.871, 2.87, 22.883], [9.337, 5.795, 20.497], [4.12, 5.629, 24.644], [0.617, 1.752, 23.176], [4.134, 8.438, 24.704], [6.022, 5.525, 20.54], [7.99, 1.639, 20.977], [5.872, 4.339, 24.272], [7.627, 8.438, 24.702], [5.878, 8.122, 22.881], [1.795, 7.035, 17.189], [0.274, 4.375, 20.064], [9.37, 5.598, 22.697], [2.067, 5.321, 20.597], [8.978, 8.3, 16.64], [9.38, 9.59, 24.274], [9.381, 8.12, 22.889], [5.964, 8.856, 19.267], [3.656, 2.653, 15.194], [4.182, 9.257, 20.987], [0.632, 8.435, 24.71], [4.114, 6.439, 20.926], [4.161, 7.856, 19.405], [4.23, 2.376, 19.194], [7.623, 1.754, 23.172], [5.88, 9.587, 24.273], [9.0, 9.087, 19.028], [6.003, 1.144, 19.539], [5.875, 0.345, 22.69], [7.618, 5.631, 24.65], [7.627, 7.005, 23.177], [4.124, 0.379, 24.646], [2.369, 2.866, 22.893], [9.376, 0.345, 22.686], [2.364, 5.594, 22.694], [0.594, 6.673, 21.087], [0.12, 6.037, 16.603], [10.416, 0.6, 18.749], [2.84, 5.645, 16.174], [0.622, 5.627, 24.655], [2.379, 9.588, 24.278], [7.608, 9.614, 21.127], [9.37, 2.872, 22.884], [1.318, 3.667, 14.364], [4.752, 0.676, 17.284], [9.127, 6.515, 15.621], [5.939, 10.2, 20.732], [6.407, 10.455, 16.32], [9.807, 0.643, 15.966], [7.362, 6.447, 16.408], [8.861, 2.395, 14.004], [5.679, 6.449, 18.633], [9.011, 0.517, 14.133], [7.483, 2.727, 19.489], [2.733, 9.223, 19.005], [7.761, 0.173, 17.462], [2.492, 1.155, 18.713], [2.592, 3.537, 19.837], [6.367, 2.963, 17.839], [5.325, 3.037, 16.209], [4.552, 7.4, 14.654], [1.107, 9.066, 16.927], [7.6, 10.022, 14.799], [2.358, 3.774, 15.969], [9.119, 2.761, 18.733], [9.846, 9.929, 17.365], [4.439, 9.004, 12.644], [10.029, 7.529, 14.303], [3.635, 9.82, 15.206], [2.365, 6.469, 18.961], [5.565, 4.747, 15.592]]}, "structure_after_r2SCAN": {"cell_angstrom": [10.5, 10.5, 30.0], "elements": "Si O Si O O O O O O Si O O Si O O O Si O O O Si O O O Si O O O O O Si O Si Si Si Si Si Si O O O O O Si Si O O O Si O O Si O Si Si O O Si O Si O O O O Si O O O O O Si O O O O Hf O O O O Hf O O Hf O Hf Hf O O O O O Hf O Hf O Hf O Hf Hf Hf O Hf O Hf O Hf O Hf O O Hf O O Hf O Hf O O O O O O Hf Hf Hf Hf O O O O Hf O O O O O O O O O Hf O O O O Ta Nb Nb O O O O Nb Nb O O O O O Ta O O O Ta O Ta O O O O O", "tags": "1101011001111011100000001111101011110001110010010010100110011011100100011222211212221212111121121112121222112221121122111211122112222222111122121111111111111111111111111111", "positions_angstrom": [[8.827, 3.682, 13.314], [6.165, 1.561, 11.934], [9.562, 9.841, 6.577], [0.248, 8.169, 11.941], [8.583, 8.67, 5.969], [10.18, 3.83, 12.414], [1.548, 1.94, 12.188], [3.155, 3.699, 8.133], [9.185, 4.072, 5.873], [3.685, 5.048, 11.583], [2.596, 0.304, 10.15], [0.111, 0.182, 10.745], [7.368, 8.524, 9.811], [2.905, 9.26, 7.865], [3.847, 8.46, 10.173], [6.096, 3.418, 10.116], [2.652, 9.301, 9.472], [1.441, 1.63, 7.568], [7.373, 2.01, 6.052], [2.531, 6.176, 7.582], [7.741, 3.559, 6.504], [5.068, 5.57, 7.862], [2.299, 7.861, 5.642], [6.284, 1.317, 8.324], [1.37, 1.245, 10.711], [1.273, 2.624, 9.818], [8.975, 8.544, 10.134], [4.736, 3.928, 12.147], [8.371, 0.124, 12.341], [8.574, 0.166, 7.594], [3.758, 8.428, 14.073], [7.752, 3.458, 8.159], [4.782, 7.899, 11.382], [7.034, 2.491, 9.194], [6.114, 3.19, 11.732], [7.37, 0.685, 11.223], [7.122, 0.737, 7.067], [2.515, 6.272, 5.965], [0.587, 4.054, 7.588], [0.174, 9.875, 13.805], [3.893, 3.152, 17.505], [3.49, 5.327, 10.001], [2.121, 0.061, 5.664], [1.067, 1.28, 5.999], [0.609, 8.339, 13.488], [4.037, 5.784, 5.488], [10.129, 0.573, 5.665], [1.196, 8.607, 9.666], [3.575, 5.255, 8.417], [0.416, 9.106, 7.089], [7.436, 3.812, 12.47], [7.108, 8.424, 6.668], [8.861, 4.844, 14.452], [5.492, 5.781, 6.302], [1.964, 9.177, 6.539], [6.841, 10.006, 10.243], [6.3, 7.658, 10.749], [1.657, 3.068, 8.304], [7.347, 8.009, 8.228], [1.238, 3.454, 12.753], [6.299, 1.373, 15.332], [6.373, 9.893, 6.509], [4.252, 6.494, 12.012], [2.241, 4.592, 12.159], [10.451, 9.038, 10.61], [0.985, 2.749, 5.29], [1.237, 5.369, 5.417], [8.077, 1.768, 10.216], [6.233, 7.219, 6.036], [6.572, 4.59, 5.976], [0.334, 4.105, 5.987], [2.173, 8.034, 13.798], [8.88, 6.088, 18.746], [2.453, 7.715, 22.913], [0.69, 2.782, 24.728], [4.202, 6.601, 23.2], [5.947, 5.195, 22.714], [0.764, 1.172, 20.99], [4.037, 1.0, 21.043], [7.706, -0.025, 24.665], [3.132, 9.773, 17.208], [4.198, 2.786, 24.727], [0.696, -0.028, 24.671], [4.196, 1.35, 23.202], [6.204, 8.304, 16.664], [0.702, 6.598, 23.207], [0.824, 2.238, 19.161], [7.694, 2.784, 24.724], [7.627, 6.43, 21.091], [1.226, 2.796, 17.216], [0.744, 9.076, 20.952], [5.482, 3.348, 20.18], [9.444, 3.934, 24.301], [7.87, 4.015, 20.431], [7.63, 7.502, 18.216], [2.44, -0.062, 22.716], [9.602, 10.037, 20.627], [3.788, 7.655, 17.24], [5.314, 6.394, 16.264], [2.444, 3.933, 24.302], [2.402, -0.359, 20.627], [5.946, 2.466, 22.906], [9.412, 5.441, 20.504], [4.194, 5.225, 24.668], [0.692, 1.348, 23.199], [4.208, 8.033, 24.728], [6.096, 5.163, 20.558], [8.095, 1.284, 20.98], [5.947, 3.935, 24.296], [7.701, 8.034, 24.726], [5.952, 7.718, 22.905], [1.885, 6.749, 17.226], [0.354, 4.037, 20.06], [9.445, 5.194, 22.721], [2.148, 4.972, 20.614], [9.042, 8.031, 16.658], [9.455, 9.186, 24.297], [9.455, 7.716, 22.913], [6.02, 8.525, 19.273], [3.699, 2.374, 15.218], [4.253, 8.876, 21.014], [0.706, 8.031, 24.734], [4.186, 6.072, 20.95], [4.23, 7.505, 19.431], [4.308, 2.037, 19.22], [7.697, 1.35, 23.195], [5.955, 9.183, 24.297], [9.036, 8.805, 19.015], [6.091, 0.802, 19.565], [5.949, -0.059, 22.714], [7.693, 5.227, 24.674], [7.702, 6.601, 23.201], [4.198, -0.025, 24.67], [2.443, 2.462, 22.916], [9.45, -0.059, 22.71], [2.438, 5.19, 22.718], [0.67, 6.302, 21.112], [0.214, 5.767, 16.618], [10.491, 0.28, 18.772], [2.922, 5.362, 16.221], [0.696, 5.223, 24.678], [2.453, 9.184, 24.302], [7.666, 9.253, 21.147], [9.444, 2.468, 22.908], [1.399, 3.504, 14.378], [4.824, 0.362, 17.322], [9.23, 6.29, 15.638], [6.003, 9.849, 20.744], [6.465, 10.17, 16.317], [9.838, 0.415, 15.995], [7.436, 6.189, 16.391], [8.91, 2.22, 14.034], [5.75, 6.12, 18.652], [9.061, 0.328, 14.147], [7.57, 2.37, 19.49], [2.797, 8.875, 19.025], [7.81, -0.097, 17.462], [2.563, 0.814, 18.74], [2.666, 3.176, 19.88], [6.43, 2.64, 17.855], [5.378, 2.752, 16.232], [4.587, 7.151, 14.648], [1.168, 8.795, 16.943], [7.685, 9.77, 14.788], [2.413, 3.5, 16.002], [9.192, 2.424, 18.724], [9.902, 9.665, 17.36], [4.542, 8.876, 12.69], [10.154, 7.317, 14.326], [3.698, 9.557, 15.246], [2.448, 6.129, 18.978], [5.613, 4.466, 15.629]]}, "run_times": ["melt and quench of 2 cells with the learned potential PET-MAD, 64 runs (172 atoms): 2,566 to 5,999 s each on 4 vCPUs (AMD EPYC, Intel Xeon).", "r²SCAN relaxation, 128 runs (172 atoms): 135 to 1,030 s each on 16 vCPUs (AMD EPYC, Intel Xeon).", "HSE06 single point, 4 runs (172 atoms): 442 to 1,088 s each on 16 vCPUs (AMD EPYC, Intel Xeon)."]}